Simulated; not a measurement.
{"formula": "MgCoPdO4", "space_group": "Imma", "property": "band gap", "method": {"name": "HSE06, without phonons or spin–orbit coupling", "program": "dft", "known_error": "In our tests on 44 magnetic insulators of 3d metals, HSE06 missed the measured gap, mostly an edge of absorption, by 0.7 eV on average, and was usually too wide."}, "notes": ["Whether the gap is direct is judged in the zone of the magnetic cell, which is twice as large as the crystal's primitive cell and folds its bands.", "HSE06 can hold up moments and open a false gap in a compound that is really a metal, as many with one d electron or a mixed valence are.", "The remaining notes are on the crystal's structure and ground state.", "r²SCAN+U can choose the wrong magnetic order, or give one to a crystal that really has none."], "values": {"band_gap_eV": 1.3, "gap_type": "direct", "least_direct_gap_eV": 1.3, "sizes_of_the_largest_moments_within_atomic_spheres_μB": {"Co": 2.62, "O": 0.11}}, "structure": {"cell": {"a": 5.886, "b": 6.019, "c": 8.754}, "sites": [["Mg", "4e", 0, 0.25, 0.6429], ["Co", "4c", 0.25, 0.25, 0.25], ["Pd", "4a", 0, 0, 0], ["O", "8h", 0, 0.0167, 0.229], ["O", "8i", 0.2288, 0.25, -0.0001]], "relaxed_in": "r²SCAN+U (U = 2.3 eV on Co)", "starting_structure": "a calculated one from the Alexandria database"}, "ground_state": {"method": "r²SCAN+U", "program": "dft", "energy_above_hull_meV_per_atom": 70, "band_gap_eV": 0.29, "magnetic_order": "antiferromagnetic"}, "run_times": {"this_property": ["HSE06 single point with band energies, 2 runs (28 atoms, 24 k-points, spin-polarised): 1.7 min (bands at 4 k-points) and 1.9 min (bands at 5 k-points) on 16 vCPUs (AMD EPYC)."]}}